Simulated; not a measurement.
{"formula": "Ba3Pu4O12", "space_group": "Im-3", "property": "relaxed structure and formation energy", "method": {"name": "r²SCAN", "program": "dft", "known_error": "On compounds of Pa to Cm in our tests, with or without rVV10, it missed over 50 measured formation enthalpies by 0.07 to 0.08 eV per atom and 147 volumes by 2.2% on average."}, "notes": ["A learned potential took the relaxation's first steps, and DFT finished it. No distortion of lower symmetry was looked for, except any that an order of spins or orbitals brings, so the crystal may be unstable against one.", "The values with spin–orbit coupling rest on a further run, with no atom moved and the spins started along c. All the others leave it out. With Pa to Cm we haven't tested the coupling's effect on the formation energy against measurement, and it can differ much between functionals and between programs.", "The hull is built from a list of measured and predicted phases of these elements, in the same method. Most of those were relaxed by a learned potential and then loosely by DFT, which in a few left the potential's cell as it was.", "In our tests the cohesive energies of Th to Cm missed by up to 1 eV per atom.", "The density takes Pu's mass number as 244.", "The formation energy is relative to bcc Ba, distorted δ-Pu (not its usual form, antiferromagnetic in r²SCAN, unlike the real metal) and O₂ molecules.", "Our list of phases has no other structure of this formula, so none was compared.", "A partly filled 5f shell has several states in r²SCAN, and a calculation can end in one that is up to 0.1 eV per atom above the lowest, with another gap and another ranking of the magnetic orders.", "The moments on plutonium are the spins alone, without the orbital moment, which opposes the spin and is usually as large or larger. The real moments on plutonium, and their order, may be quite different, or they may vanish.", "Plutonium has no stable isotope, so this crystal is radioactive.", "With spin–orbit coupling a gap in r²SCAN is usually too narrow, so it needn't be nearer the real one than the gap without.", "r²SCAN can choose the wrong magnetic order, or give one to a crystal that really has none."], "values": {"formation_energy_eV_per_atom": -3.234, "energy_above_hull_meV_per_atom": 56, "cohesive_energy_eV_per_atom": 6.03, "band_gap_eV": 0.75, "gap_is_direct": false, "least_direct_gap_eV": 0.76, "density_g_per_cm3": 8.07, "volume_Å3_per_atom": 17.12, "magnetic_order": "antiferromagnetic", "kind_of_order_is_decided_in_this_method": true, "net_moment_μB_per_formula_unit": 0.0, "formation_energy_with_spin_orbit_eV_per_atom": -3.29, "band_gap_with_spin_orbit_eV": 0.58, "dimensions_of_bonding": 3, "is_polar": false, "nearest_neighbours_Å": {"Pu–O": 2.18, "Ba–O": 2.85}, "neighbours": {"Ba": "12 O (4 at 2.85, 4 at 2.94 and 4 at 3.29 Å) [BaO₁₂ cuboctahedron]", "Pu": "6 O at 2.18 Å [PuO₆ octahedron, angles 85 to 95°]", "O": "2 Pu at 2.18 Å (166° apart) and 3 Ba (1 at 2.85, 1 at 2.94 and 1 at 3.29 Å)"}, "shortest_distances_of_other_pairs_Å": {"Ba–Pu": 3.75}, "lowest_mixture_of_other_formulas": [{"formula": "Ba2PuO5", "space_group": "C2/c", "share_of_atoms": 0.421, "formation_energy_eV_per_atom": -3.04, "structure_is_from": "Alexandria"}, {"formula": "PuO2", "space_group": "Fm-3m", "share_of_atoms": 0.316, "formation_energy_eV_per_atom": -3.581, "structure_is_from": "the Materials Project"}, {"formula": "BaPuO3", "space_group": "Pnma", "share_of_atoms": 0.263, "formation_energy_eV_per_atom": -3.34, "structure_is_from": "the Materials Project"}], "energy_above_that_mixture_meV_per_atom": 56}, "structure": {"cell": {"a": 8.664}, "sites": [["Ba", "6b", 0, 0.5, 0.5], ["Pu", "8c", 0.25, 0.25, 0.25], ["O", "24g", 0, 0.2427, 0.2788]], "relaxed_in": "r²SCAN", "before_relaxation": {"source": "a calculated one from the Alexandria database", "space_group": "Im-3", "cell": {"a": 8.685}, "sites": [["Ba", "6b", 0, 0.5, 0.5], ["Pu", "8c", 0.25, 0.25, 0.25], ["O", "24g", 0, 0.2466, 0.2721]]}}, "notes_on_the_results": {"notes": ["Through its 12 O, Ba shares faces with 4 Ba and 8 Pu, and corners with 8 Ba. Through its 6 O, Pu shares faces with 6 Ba, and corners with 6 Pu (Pu–O–Pu 166°).", "A distortion to a lower symmetry strains the crystal by up to 0.6% and shifts atoms by up to 0.06 Å, which is averaged out in the structure that is given. Before that averaging, half of Pu has 6 O (2 at 2.12, 2 at 2.13 and 2 at 2.18 Å) and half has 6 O (2 at 2.19, 2 at 2.23 and 2 at 2.24 Å).", "The least direct gap lies at N. r²SCAN puts the filled 5f levels of plutonium too high and the empty ones too low, so the real gap may be much wider than r²SCAN's, as it was by 1.5 to 2 eV in our tests of three dioxides.", "Spin–orbit coupling changes the gap by at most a third, and on average narrows the direct gaps by under a third of the least one, so the bands are taken not to be inverted by it."]}, "run_times": {"relaxation_and_ground_state": ["The learned potential PET-OMat, first guess at the structure, which DFT may not use (19 atoms): 7 s on 4 vCPUs (Intel Xeon).", "r²SCAN single point, 6 runs (19 atoms, spin-polarised): from 59 s to 8.4 min (both of those: 4×4×4 k-mesh, light settings) on 4 vCPUs (Intel Xeon), summing to 17 min.", "r²SCAN single point, 29 runs (spin-polarised): from 29 s to 7.8 min (both of those: 19 atoms, 4×4×4 k-mesh, light settings) on 16 vCPUs, summing to 70 min.", "r²SCAN relaxation, 5 runs (19 atoms, spin-polarised): from 65 s (5×5×5 k-mesh, 7 steps) to 29 min (5×5×5 k-mesh, 16 steps) on 16 vCPUs, summing to 83 min.", "r²SCAN relaxation, 2 runs (spin-polarised): 9.7 min (38 atoms, 54 k-points, 6 steps) and 27 min (19 atoms, 4×4×4 k-mesh, 17 steps) on 32 vCPUs (Intel Xeon).", "r²SCAN relaxation, with its SCF unconverged, 5 runs (spin-polarised): from 70 s (19 atoms, 4×4×4 k-mesh) to 3.5 min (38 atoms, 54 k-points) on 16 vCPUs, summing to 11 min.", "r²SCAN single point with band energies, 3 runs (19 atoms, spin-polarised): from 86 s (32 k-points, bands at 19 k-points) to 4.7 min (108 k-points, bands at 238 k-points) on 16 vCPUs (Intel Xeon), summing to 9.1 min.", "r²SCAN+SOC single point with band energies, 2 runs (19 atoms, 32 k-points): 8.4 min (bands at 19 k-points) and 45 min (with a search for the band edges over many further k-points) on 16 vCPUs.", "Together these used 81 vCPU-hours."]}}